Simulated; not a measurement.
{"formula": "LiVO2", "space_group": "C2/m", "property": "relaxed structure and formation energy", "method": {"name": "r²SCAN+U (U = 1 eV on V)", "program": "dft", "known_error": "On oxides and halides with a U in our tests, it missed measured formation enthalpies by 0.03 eV per atom and volumes by 1% on average. Its competing phases and elements may have used one too. Put on one zero, their energies agreed within 0.13 meV per atom in nine of ten, but about one magnetic run in fifty ended in another state."}, "notes": ["A learned potential took the relaxation's first steps, and DFT finished it. No distortion of lower symmetry was looked for, except any that an order of spins or orbitals brings, so the crystal may be unstable against one.", "The hull is built from a list of measured and predicted phases of these elements, in the same method. Most of those were relaxed by a learned potential and then loosely by DFT, which in a few left the potential's cell as it was.", "The energies of the metals with a U, and of O₂, F₂ and Cl₂, each have a shift that is fitted to measured formation enthalpies.", "The formation energy is relative to bcc Li, V's fitted energy and O₂'s fitted energy.", "Its gap is called direct or indirect in the zone of the magnetic cell, which is twice as large as the crystal's primitive cell and folds its bands.", "In our tests on oxides, the gap in r²SCAN with a U missed measured ones by 0.5 eV on average, and was about as often too wide as too narrow.", "r²SCAN+U can choose the wrong magnetic order, or give one to a crystal that really has none.", "With a U, an order of the d orbitals can distort a crystal far more than it really does."], "caution": "Some of these results are doubtful; see the notes after them.", "structure": {"cell": {"a": 5.087, "b": 2.905, "c": 5.153, "beta": 110.09}, "sites": [["Li", "2a", 0, 0, 0], ["V", "2d", 0, 0.5, 0.5], ["O", "4i", 0.2402, 0, 0.7315]], "relaxed_in": "r²SCAN+U (U = 1 eV on V)", "before_relaxation": {"source": "a calculated one from the Materials Project", "space_group": "R-3m", "cell": {"a": 2.888, "c": 14.577}, "sites": [["Li", "3a", 0, 0, 0], ["V", "3b", 0, 0, 0.5], ["O", "6c", 0, 0, 0.2451]]}}, "values": {"formation_energy_eV_per_atom": -2.481, "energy_above_hull_meV_per_atom": 0, "band_gap_eV": 1.01, "gap_is_direct": false, "least_direct_gap_eV": 1.46, "density_g_per_cm3": 4.17, "volume_Å3_per_atom": 8.94, "magnetic_order": "antiferromagnetic", "kind_of_order_is_decided_in_this_method": false, "net_moment_μB_per_formula_unit": 0.0, "dimensions_of_bonding": 3, "is_polar": false, "nearest_neighbours_Å": {"V–O": 2.01, "Li–O": 2.12}, "neighbours": {"Li": "6 O (4 at 2.12 and 2 at 2.14 Å) [LiO₆ octahedron, angles 86 to 94°]", "V": "6 O (4 at 2.01 and 2 at 2.06 Å) [VO₆ octahedron]", "O": "3 V (2 at 2.01 and 1 at 2.06 Å) and 3 Li (2 at 2.12 and 1 at 2.14 Å)"}, "shortest_distances_of_other_pairs_Å": {"Li–Li": 2.91, "V–V": 2.91, "Li–V": 2.93}, "lowest_mixture_of_other_formulas": [{"formula": "Li17V16O32", "space_group": "P1", "share_of_atoms": 0.793, "formation_energy_eV_per_atom": -2.448, "structure_is_from": "the Materials Project"}, {"formula": "Li7V5O12", "space_group": "P-1", "share_of_atoms": 0.146, "formation_energy_eV_per_atom": -2.47, "structure_is_from": "the Materials Project"}, {"formula": "V2O3", "space_group": "C2/c", "share_of_atoms": 0.061, "formation_energy_eV_per_atom": -2.517, "structure_is_from": "the Materials Project"}], "energy_above_that_mixture_meV_per_atom": -26}, "measured": ["Measured on LiVO2 (R-3m): density 4.4 g/cm³."], "notes_on_the_results": {"notes": ["The crystal's relaxation began in space group R-3m with 4 atoms in the primitive cell, and didn't keep that symmetry.", "Through its 6 O, Li shares edges with 6 Li and 6 V, and corners with 6 V. Through its 6 O, V shares edges with 6 Li and 6 V, and corners with 6 Li.", "Another structure of this formula, in space group R-3m, is level with the crystal, and has nearly the same volume.", "The magnetic order is undecided, since the states that were compared may fill their orbitals differently.", "Occupations of the d shells' natural orbitals, out of 1 for each spin, with U = 1 eV on V: V, majority 0.98, 0.95, 0.27, 0.24, 0.17 and minority 0.24, 0.21, 0.11, 0.09 × 2.", "The electrons with a U may settle in several states, and this is the lowest that a search found in this cell. The orbitals with a U have less symmetry than the starting structure, and the atoms were free to follow."]}, "run_times": {"relaxation_and_ground_state": ["r²SCAN+U single point, 18 runs: from 3 s (4 atoms, 196 k-points, light settings) to 11 s (16 atoms, 64 k-points, spin-polarised, light settings) on 4 vCPUs (AMD EPYC), summing to 1.8 min.", "r²SCAN+U single point (8 atoms, 560 k-points, spin-polarised): 7 s on 16 vCPUs (AMD EPYC).", "r²SCAN+U search for the lowest filling of the orbitals, 2 runs (spin-polarised, light settings): 4 s (8 atoms, 45 k-points) and 6 s (4 atoms, 64 k-points) on 4 vCPUs (AMD EPYC).", "r²SCAN+U relaxation, 2 runs (spin-polarised, 7 steps): 8 s (4 atoms, 256 k-points) and 11 s (8 atoms, 120 k-points) on 4 vCPUs (AMD EPYC).", "r²SCAN+U single point with band energies, 3 runs (8 atoms, 560 k-points, spin-polarised): from 6 s (bands at 23 k-points) to 7 s (bands at 33 k-points) on 16 vCPUs (AMD EPYC), summing to 20 s.", "Together these used 16 vCPU-minutes."]}}